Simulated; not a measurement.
{"material": "amorphous Mg₀.₉Sm₀.₁O₁.₀₅ on Si₃Ge", "family": "amorphous insulators on silicon, germanium and other cubic channels", "design": {"channel": "Si3Ge", "host": "Mg", "guest": "Sm", "share": 0.1, "nitrogen": 0}, "what": "one cell of amorphous Mg₀.₉Sm₀.₁O₁.₀₅", "formula": "Mg55Sm6O64", "method": "Quenched from the melt with the learned potential PET-MAD, which also gave the vibrations, and relaxed with its cell in r²SCAN (our DFT code). The gap with vibrations is from one snapshot, so its difference from the gap at rest is noisy. A gap is at Γ. It passes over one filled level for every 20 anions, and up to as many empty ones that are spread over fewer than ten atoms. The optical permittivity is from r²SCAN in VASP.", "check_against_measurements": {"summary": "This method failed its check, against internal photoemission from one group on 12 channels and photoemission from seven groups on silicon. Between channels, a change in the insulator's conduction edge over the channel's valence edge was 0.68 eV off (root mean square), where 0.5 was allowed and predicting no change gives 0.70. A change of insulator was 0.69 eV off for electrons, against 0.64, and 0.87 for holes, against 0.92. Without silica, both were about twice as far off as predicting no change. Against internal photoemission, the conduction edges of insulators other than silica lay 0.5 eV too low on silicon, on average, and 0.5 eV too high on germanium. Barriers for holes were 0.7 eV too high on average, and Al₂O₃'s and HfO₂'s on silicon 0.9 to 2.3 eV too high. Nine of the alloy channels weren't compared, SiGe among them. The channel's gap, which the barrier for electrons subtracts, is unchecked, as are the density, the permittivity and the bonds.", "properties": {}}, "known_limit": "Where our DFT code holds a lanthanide's 4f shell in the core, it uses pslibrary's PAW files with an added f projector. That projector was set by agreement with VASP, so a repeat in VASP isn't wholly independent.", "caveats": ["The learned potential treated Sm as Y. DFT has Sm with its 4f shell in the core, so the edges leave out any 4f levels.", "By our own rule, a cell is partly crystallised if its cations' strongest Bragg peak is over half a perfect crystal's. Glassy ones have 0.15 to 0.4 of it, and some lie between.", "The hybrid's gaps of these glasses can miss those of real films by about 2 eV either way. Silica's is 9.9 eV against a measured 8.9 (Afanas'ev and Stesmans, 2000)."], "quench_ps": 13.8, "partly_crystallised": false, "density_g_cm3": 3.64, "optical_permittivity_zz": 3.114, "gap_ev": {"r2scan": 3.446, "hse06": 4.368, "dielectric_dependent_pbe0": 5.754, "dielectric_dependent_pbe0_with_vibrations": 5.669}, "cations": {"Mg": {"anions_around": 4.545, "median_bond_angstrom": 2.026}, "Sm": {"anions_around": 6.833, "median_bond_angstrom": 2.372}}, "largest_force_left_ev_angstrom": 0.016, "structure_from_learned_potential": {"lattice_angstrom": [[11.369, 0.0, 0.0], [0.0, 11.369, 0.0], [0.0, 0.0, 11.369]], "sites_fractional": [["Mg", 0.8465, 0.4843, 0.9677], ["O", 0.1822, 0.7812, 0.6593], ["O", 0.5471, 0.1836, 0.8763], ["O", 0.0912, 0.183, 0.261], ["Mg", 0.5524, 0.616, 0.0964], ["O", 0.3591, 0.822, 0.1691], ["O", 0.6888, 0.9335, 0.7625], ["Mg", 0.9714, 0.7446, 0.9997], ["Mg", 0.2678, 0.4605, 0.6497], ["Mg", 0.1991, 0.8253, 0.2988], ["Mg", 0.2839, 0.9299, 0.6831], ["O", 0.1944, 0.9715, 0.0443], ["O", 0.3753, 0.6047, 0.6368], ["Mg", 0.0018, 0.4229, 0.7253], ["O", 0.9515, 0.1069, 0.5629], ["Mg", 0.4344, 0.7221, 0.2875], ["O", 0.1164, 0.4922, 0.2558], ["O", 0.9216, 0.8474, 0.5745], ["O", 0.6158, 0.0062, 0.1926], ["O", 0.2215, 0.993, 0.535], ["O", 0.6141, 0.7609, 0.0058], ["Mg", 0.5196, 0.5016, 0.5826], ["O", 0.9031, 0.3302, 0.1548], ["Mg", 0.0997, 0.8681, 0.5264], ["O", 0.5119, 0.4805, 0.9875], ["Mg", 0.2537, 0.6712, 0.7783], ["Sm", 0.8796, 0.1942, 0.9928], ["O", 0.4646, 0.969, 0.9931], ["Mg", 0.8037, 0.19, 0.5518], ["O", 0.9911, 0.3709, 0.4191], ["Mg", 0.1667, 0.0828, 0.3861], ["Mg", 0.9204, 0.7243, 0.4407], ["O", 0.8825, 0.6237, 0.2974], ["Mg", 0.7499, 0.8524, 0.9308], ["Mg", 0.5191, 0.2287, 0.5484], ["O", 0.8157, 0.8654, 0.3431], ["Mg", 0.538, 0.8647, 0.1257], ["Mg", 0.5892, 0.5444, 0.8452], ["Sm", 0.7356, 0.3318, 0.7657], ["O", 0.3124, 0.0439, 0.2945], ["Mg", 0.2542, 0.6747, 0.5214], ["Mg", 0.8278, 0.4669, 0.2367], ["Mg", 0.6588, 0.2544, 0.3277], ["O", 0.7161, 0.5382, 0.12], ["Sm", 0.776, 0.6667, 0.688], ["Mg", 0.4183, 0.195, 0.2605], ["O", 0.7716, 0.5256, 0.8141], ["Mg", 0.1409, 0.3251, 0.3295], ["O", 0.0703, 0.1691, 0.9617], ["Mg", 0.0477, 0.4151, 0.1065], ["O", 0.6588, 0.1702, 0.639], ["Sm", 0.4937, 0.8266, 0.8613], ["O", 0.5932, 0.9148, 0.4786], ["O", 0.8417, 0.1622, 0.803], ["Mg", 0.8615, 0.932, 0.7186], ["Sm", 0.366, 0.3623, 0.0605], ["Mg", 0.0405, 0.2599, 0.5423], ["O", 0.6015, 0.7414, 0.2476], ["Mg", 0.1389, 0.0231, 0.8932], ["O", 0.9096, 0.5868, 0.5554], ["O", 0.7282, 0.4084, 0.3631], ["O", 0.1979, 0.2324, 0.4755], ["Mg", 0.6845, 0.0921, 0.8258], ["O", 0.1018, 0.2702, 0.7069], ["Mg", 0.9658, 0.891, 0.2206], ["O", 0.2363, 0.4965, 0.4706], ["Mg", 0.0656, 0.5316, 0.4327], ["Mg", 0.333, 0.3431, 0.4603], ["O", 0.6267, 0.6477, 0.523], ["O", 0.3446, 0.7318, 0.908], ["Mg", 0.6657, 0.7761, 0.4069], ["O", 0.5025, 0.3857, 0.4579], ["O", 0.7501, 0.3333, 0.9584], ["O", 0.733, 0.0426, 0.9856], ["O", 0.8736, 0.7773, 0.8257], ["O", 0.924, 0.0591, 0.154], ["O", 0.1512, 0.5232, 0.7547], ["O", 0.2687, 0.0591, 0.7917], ["O", 0.1121, 0.7228, 0.9048], ["O", 0.3141, 0.3371, 0.2788], ["O", 0.9876, 0.4009, 0.897], ["Mg", 0.655, 0.0218, 0.3585], ["Mg", 0.3813, 0.1181, 0.9115], ["O", 0.5689, 0.4202, 0.726], ["Mg", 0.6379, 0.3902, 0.0655], ["Mg", 0.5687, 0.1037, 0.0456], ["Mg", 0.2329, 0.7947, 0.0309], ["Sm", 0.4018, 0.9775, 0.4503], ["O", 0.4372, 0.5598, 0.2319], ["O", 0.9712, 0.5761, 0.0556], ["Mg", 0.8446, 0.4441, 0.4851], ["Mg", 0.1507, 0.3058, 0.8836], ["O", 0.7887, 0.1392, 0.3779], ["O", 0.5327, 0.1473, 0.3868], ["O", 0.5623, 0.3151, 0.1962], ["O", 0.3238, 0.2857, 0.8894], ["O", 0.4288, 0.093, 0.5994], ["Mg", 0.042, 0.798, 0.7647], ["O", 0.1015, 0.7076, 0.4195], ["Mg", 0.9949, 0.1342, 0.7335], ["Mg", 0.5583, 0.4571, 0.3131], ["Mg", 0.098, 0.0948, 0.1184], ["Mg", 0.9218, 0.2, 0.2714], ["O", 0.5947, 0.6888, 0.7586], ["O", 0.3407, 0.7815, 0.4154], ["Mg", 0.0321, 0.6329, 0.2119], ["O", 0.8673, 0.3421, 0.6235], ["Mg", 0.2677, 0.168, 0.6389], ["O", 0.0201, 0.9703, 0.7829], ["Mg", 0.5021, 0.7288, 0.615], ["Mg", 0.7648, 0.7022, 0.1832], ["Mg", 0.1001, 0.5455, 0.9228], ["Mg", 0.3413, 0.9972, 0.1278], ["O", 0.0931, 0.781, 0.1601], ["O", 0.8468, 0.8262, 0.0883], ["O", 0.4433, 0.8727, 0.6768], ["O", 0.3642, 0.3202, 0.6352], ["O", 0.0594, 0.9406, 0.3626], ["Mg", 0.9042, 0.9818, 0.4474], ["O", 0.3976, 0.1655, 0.0901], ["Mg", 0.2852, 0.5055, 0.2912], ["O", 0.1927, 0.4315, 0.0198], ["Mg", 0.5724, 0.9944, 0.6375], ["Mg", 0.4548, 0.3066, 0.7852], ["Mg", 0.7742, 0.9793, 0.1369]]}, "structure_after_r2scan": {"lattice_angstrom": [[11.413, 0.001, 0.055], [0.001, 11.422, 0.007], [0.055, 0.007, 11.421]], "sites_fractional": [["Mg", 0.8447, 0.4831, 0.9666], ["O", 0.1816, 0.7805, 0.6611], ["O", 0.5489, 0.1799, 0.8716], ["O", 0.0916, 0.1834, 0.2604], ["Mg", 0.556, 0.62, 0.0968], ["O", 0.3583, 0.8228, 0.1722], ["O", 0.6894, 0.9318, 0.7566], ["Mg", 0.9681, 0.7426, 0.9981], ["Mg", 0.2676, 0.4599, 0.6498], ["Mg", 0.1972, 0.8197, 0.3006], ["Mg", 0.2813, 0.9287, 0.683], ["O", 0.1931, 0.9702, 0.0457], ["O", 0.3716, 0.6038, 0.6387], ["Mg", 0.0037, 0.4174, 0.7225], ["O", 0.9526, 0.1049, 0.5587], ["Mg", 0.4345, 0.7219, 0.2878], ["O", 0.1204, 0.4936, 0.2545], ["O", 0.922, 0.8465, 0.5786], ["O", 0.6179, 0.0065, 0.1937], ["O", 0.2185, 0.9942, 0.538], ["O", 0.6131, 0.7642, 0.0068], ["Mg", 0.5183, 0.5027, 0.5827], ["O", 0.9031, 0.3314, 0.1578], ["Mg", 0.0993, 0.867, 0.5281], ["O", 0.5158, 0.4871, 0.9889], ["Mg", 0.2492, 0.6692, 0.7808], ["Sm", 0.8821, 0.1933, 0.992], ["O", 0.4633, 0.972, 0.0], ["Mg", 0.8058, 0.1886, 0.5486], ["O", 0.994, 0.3705, 0.4172], ["Mg", 0.1663, 0.0826, 0.3855], ["Mg", 0.9219, 0.7229, 0.4397], ["O", 0.8866, 0.6209, 0.2967], ["Mg", 0.7492, 0.8526, 0.9353], ["Mg", 0.52, 0.2301, 0.5448], ["O", 0.8221, 0.8569, 0.3459], ["Mg", 0.5376, 0.8669, 0.1274], ["Mg", 0.5876, 0.5453, 0.8433], ["Sm", 0.7344, 0.3305, 0.7655], ["O", 0.3124, 0.0494, 0.2926], ["Mg", 0.2512, 0.6731, 0.5241], ["Mg", 0.8265, 0.4675, 0.2377], ["Mg", 0.6601, 0.2583, 0.3284], ["O", 0.7151, 0.5408, 0.1257], ["Sm", 0.7754, 0.675, 0.6864], ["Mg", 0.42, 0.1982, 0.2596], ["O", 0.7688, 0.5297, 0.8164], ["Mg", 0.1437, 0.324, 0.3293], ["O", 0.0768, 0.1692, 0.9638], ["Mg", 0.0477, 0.4142, 0.1107], ["O", 0.6598, 0.172, 0.633], ["Sm", 0.4893, 0.8327, 0.86], ["O", 0.6011, 0.9205, 0.4769], ["O", 0.8431, 0.1524, 0.7984], ["Mg", 0.8637, 0.9364, 0.723], ["Sm", 0.3649, 0.3691, 0.0613], ["Mg", 0.0415, 0.2591, 0.5396], ["O", 0.6016, 0.7445, 0.2491], ["Mg", 0.1421, 0.0243, 0.894], ["O", 0.9093, 0.5855, 0.5515], ["O", 0.7289, 0.4097, 0.3656], ["O", 0.1986, 0.231, 0.4741], ["Mg", 0.6855, 0.087, 0.8251], ["O", 0.1033, 0.2661, 0.7047], ["Mg", 0.967, 0.8883, 0.2222], ["O", 0.2341, 0.4956, 0.4727], ["Mg", 0.0646, 0.5321, 0.4305], ["Mg", 0.3325, 0.3426, 0.4608], ["O", 0.6213, 0.6506, 0.5204], ["O", 0.3394, 0.7317, 0.9092], ["Mg", 0.6654, 0.7791, 0.4076], ["O", 0.5006, 0.3892, 0.4578], ["O", 0.7473, 0.3336, 0.9625], ["O", 0.7319, 0.0354, 0.9841], ["O", 0.8751, 0.7834, 0.8323], ["O", 0.9242, 0.0566, 0.1565], ["O", 0.1485, 0.5197, 0.7542], ["O", 0.2748, 0.055, 0.7948], ["O", 0.1088, 0.7188, 0.9038], ["O", 0.315, 0.3397, 0.2806], ["O", 0.9798, 0.3952, 0.8909], ["Mg", 0.6549, 0.0289, 0.3577], ["Mg", 0.382, 0.1208, 0.9143], ["O", 0.5646, 0.4213, 0.7258], ["Mg", 0.6374, 0.3954, 0.0686], ["Mg", 0.5693, 0.1028, 0.0452], ["Mg", 0.2299, 0.7946, 0.0336], ["Sm", 0.4029, 0.9758, 0.4491], ["O", 0.4376, 0.5611, 0.2329], ["O", 0.9695, 0.573, 0.0535], ["Mg", 0.8474, 0.4424, 0.4839], ["Mg", 0.1518, 0.3052, 0.8819], ["O", 0.7895, 0.1417, 0.3762], ["O", 0.5339, 0.1521, 0.3847], ["O", 0.5644, 0.3187, 0.1989], ["O", 0.3248, 0.2862, 0.887], ["O", 0.4296, 0.0969, 0.5987], ["Mg", 0.0424, 0.7997, 0.7672], ["O", 0.1018, 0.7077, 0.4231], ["Mg", 0.9972, 0.1314, 0.7279], ["Mg", 0.5594, 0.4598, 0.314], ["Mg", 0.098, 0.0934, 0.12], ["Mg", 0.9234, 0.2007, 0.2724], ["O", 0.5885, 0.6882, 0.757], ["O", 0.3383, 0.7759, 0.4158], ["Mg", 0.0323, 0.6299, 0.2073], ["O", 0.873, 0.3391, 0.6206], ["Mg", 0.2679, 0.1667, 0.6371], ["O", 0.0256, 0.9711, 0.7825], ["Mg", 0.4969, 0.7268, 0.6158], ["Mg", 0.7669, 0.7028, 0.1902], ["Mg", 0.0923, 0.5418, 0.92], ["Mg", 0.3394, 0.9986, 0.129], ["O", 0.0937, 0.7781, 0.1613], ["O", 0.8472, 0.8241, 0.0916], ["O", 0.4414, 0.8749, 0.6671], ["O", 0.3619, 0.3198, 0.6337], ["O", 0.0612, 0.9388, 0.3626], ["Mg", 0.9056, 0.9766, 0.4484], ["O", 0.4003, 0.1691, 0.09], ["Mg", 0.287, 0.5077, 0.2972], ["O", 0.1848, 0.4296, 0.0142], ["Mg", 0.5738, 0.9977, 0.634], ["Mg", 0.4537, 0.3013, 0.7795], ["Mg", 0.7753, 0.9774, 0.1367]]}, "run_times": ["r²SCAN and HSE06 on the channel's crystal in our DFT code (8 atoms): 120 s on 16 vCPUs (Intel Xeon).", "melt, quench and vibrations of the glass with PET-MAD, 6 runs (125 atoms): 2,139 to 2,365 s each on 4 vCPUs (AMD EPYC).", "r²SCAN relaxation of the glass in our DFT code, 6 runs (125 atoms): 99 to 243 s each on 16 vCPUs (AMD EPYC).", "levels of the glass in our DFT code, once with HSE06 and twice with dielectric-dependent PBE0, 6 runs (125 atoms): 297 to 491 s each on 16 vCPUs (AMD EPYC, Intel Xeon).", "melt and quench of the insulator on the channel with PET-MAD, 10 runs (237 atoms): 718 to 1,491 s each on 16 vCPUs (AMD EPYC, Intel Xeon).", "r²SCAN relaxation of the stack in our DFT code, 10 runs (237 atoms): 140 to 295 s each on 16 vCPUs (AMD EPYC)."]}